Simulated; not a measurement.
{"formula": "MgSnTe2", "space_group": "P3m1", "property": "Mössbauer parameters", "of": {"nucleus": "119Sn"}, "method": {"name": "r²SCAN+rVV10", "program": "dft", "known_error": "In our tests its isomer shifts missed 27 measured ones by 0.12 mm/s on average, and its splittings were typically a quarter off, and too large for tin(II)."}, "notes": ["The parameters are for atoms at rest. Velocities are for the γ ray of 23.87 keV. The splitting has the sign of eQVzz, for the excited level's tabulated quadrupole moment Q of −132 mb (Stone, IAEA, INDC(NDS)-0833, 2021).", "The isomer shift is against CaSnO₃ or SnO₂, from the density at the nucleus by a straight line that is fitted to the measured shifts of 27 sites. How well it ranks similar crystals hasn't been tested.", "Spin–orbit coupling is left out, which can move the gradients at and beside Sn and Te. In our tests it moved some heavy elements' by next to nothing, and Bi's in Bi₂Se₃ by over half.", "The remaining notes are on the crystal's structure and ground state.", "The gap in r²SCAN+rVV10 is typically 20 to 30% too narrow, by our tests.", "With spin–orbit coupling a gap in r²SCAN+rVV10 is usually too narrow, so it needn't be nearer the real one than the gap without."], "structure": {"cell": {"a": 4.5, "c": 7.692}, "sites": [["Mg", "1a", 0, 0, 0], ["Sn", "1b", "1/3", "2/3", 0.4368], ["Te", "1a", 0, 0, 0.6367], ["Te", "1c", "2/3", "1/3", 0.1336]], "relaxed_in": "r²SCAN+rVV10", "starting_structure": "a calculated one from the Alexandria database"}, "values": {"sites": {"Sn": {"isomer_shift_mm_per_s": 3.64, "quadrupole_splitting_mm_per_s": 0.21, "Vzz_1e21_V_per_m2": -2.59, "asymmetry": 0, "Vzz_axis": "along c"}}}, "ground_state": {"method": "r²SCAN+rVV10", "program": "dft", "energy_above_hull_meV_per_atom": 62, "magnetic_order": "none"}, "notes_on_the_results": {"notes": ["By Löwdin's projections, Sn's valence shell holds 1.92 s and 1.90 p electrons, of which the p orbital along the axis of Vzz holds 0.68 electrons, and the two across it 0.61 each on average. These counts move charge from anions to cations, so they compare only between sites with like neighbours, and to about 0.03 electron. In our tests an imbalance of under 0.2 electron followed the gradient poorly. In a few test crystals an s electron was worth about +3.6 mm/s of shift, and a p electron −0.4."]}, "run_times": {"this_property": ["r²SCAN+rVV10 single point with electric field gradients (4 atoms, 320 k-points): 12 s on 4 vCPUs (AMD EPYC).", "r²SCAN+rVV10 single point (4 atoms, 320 k-points): 12 s on 4 vCPUs (AMD EPYC).", "Together these used 96 vCPU-seconds."]}}